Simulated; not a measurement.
{"formula": "La4SiO8", "space_group": "Pnma", "property": "point defect", "of": {"defect": "Al on Si's site"}, "method": {"name": "HSE06 supercell at one k-point, with the atoms held where r²SCAN left them after a search in PBEsol, and corrected for its size", "program": "VASP 6.6.1, with our DFT code for the band gap and the permittivities, and pydefect 0.10.1 for the correction"}, "notes": ["Charges from +1 to −1 were calculated, in a supercell of 104 atoms whose images lie 9.6 Å apart. There, at one mean-value k-point, away from Γ, VASP relaxed nine defect structures with PBEsol, and then, with r²SCAN, the best at each charge that the defect held. A relaxation stops, often at its first step in the second functional, once it is predicted to gain under 4 meV more in the first or 8 meV in the second, and that gain is counted. One that runs out of steps may have up to 50 meV left. The size correction (after Kumagai and Oba) uses a static permittivity of 15.2 to 19.7 by axis.", "Only the nearest neighbours are listed, so longer bonds may be left out.", "The remaining notes are on the crystal's structure and ground state.", "The gap in r²SCAN is typically 20 to 30% too narrow, by our tests."], "caution": "Some of these results are doubtful; see the notes after them.", "values": {"host_band_gap_eV": 5.7, "stable_charges": null, "transition_levels": [{"charges": "0/-1", "above_valence_band_eV": null, "below_conduction_band_eV": null}]}, "structure": {"cell": {"a": 18.127, "b": 7.642, "c": 5.795}, "sites": [["La", "4c", 0.0095, 0.25, 0.0124], ["La", "4c", 0.2185, 0.25, 0.0275], ["La", "8d", 0.1053, 0.0085, 0.514], ["Si", "4c", 0.3082, 0.25, 0.4927], ["O", "4c", 0.1166, 0.25, 0.2592], ["O", "4c", 0.1246, 0.25, 0.7688], ["O", "4c", 0.3386, 0.25, 0.7605], ["O", "4c", 0.3764, 0.25, 0.3014], ["O", "8d", 0.0043, 0.5148, 0.26], ["O", "8d", 0.2409, 0.5747, 0.9328]], "relaxed_in": "r²SCAN", "starting_structure": "a guess, made by putting other elements into another crystal's structure, and relaxing or resizing it with learned potentials"}, "ground_state": {"method": "r²SCAN", "program": "our DFT code", "energy_above_hull_meV_per_atom": 0, "magnetic_order": "none"}, "notes_on_the_results": {"notes": ["VASP then ran HSE06 on two of the defect's structures and on the perfect cell, with the atoms held. Those are the states that were stable in r²SCAN or might become so, and the hybrid hasn't tested any other charge. The valence-band top is the perfect cell's highest level, moved by r²SCAN's step from its k-point to the true top, and the gap of 5.7 eV is HSE06's by our DFT code.", "The study in r²SCAN has these doubts. A hole traps itself beside it by 0.97 eV, and in the perfect crystal by 0.85 eV, so the defect hardly binds it, and the energy and levels at a charge of 0 aren't counted. The hybrid ran only on its structures, so a level beside a charge of 0 isn't settled here either.", "As the Fermi level rises through the gap, the defect's charge seems to go from 0 to −1. (0/−1) isn't settled: at a charge of 0, the study in r²SCAN, with self-interaction taken out, traps its hole, and the hybrid binds it less than that study does, and by under 0.6 eV if at all, on a structure from that study. It isn't known whether the defect can turn positive.", "Counting from the valence-band top, the study from r²SCAN's energies, in the same gap, has (0/−1) at 0.97 eV. That study's energy at a charge of 0 isn't plain r²SCAN's, whose self-interaction tends to spread a carrier. The trapped hole's energy is taken from its orbital, as calculated in the same structure without that carrier. Not all of that study's levels are settled.", "At a charge of −1, it has 4 O at 1.78 Å, where Si had 4 O at 1.65 Å.", "With self-interaction taken out, the study in r²SCAN traps a hole 0.97 eV from the valence-band top, at a charge of 0. Methods can differ by half an eV or more on such a carrier, even on one structure.", "Much of the conduction-band bottom lies on La, whose 4f levels r²SCAN misplaces, so the defect's levels are less sure than usual.", "These further numbers aren't settled. A state at a charge of 0 isn't counted, since a carrier is bound less than in r²SCAN with its self-interaction taken out. If it is counted, then by HSE06's own states, at 0 and −1, (0/−1) lies 0.58 eV above the valence-band top.", "No starting structure put a second hole into the first one's distortion, so a state with two may lie lower than any here, which would deepen its level or add one.", "HSE06 often makes so wide a gap too narrow, by a few tenths of an eV or, in the widest, by over 2 eV, so levels may lie further from one edge or both than is given, and one just inside the true gap may be missed."], "on_the_method": {"known_error": "Only two deep acceptors' levels were checked, which were 0.06 and 0.13 eV deeper than measured."}}, "run_times": {"this_property": ["Our DFT code, r²SCAN single point (52 atoms, 12 k-points): 14 s on 4 vCPUs (AMD EPYC).", "Our DFT code, HSE06 single point with band energies (52 atoms, 8 k-points, bands at 2 k-points): 5.4 min on 32 vCPUs (AMD EPYC).", "Our DFT code, r²SCAN single point with band energies (52 atoms, 30 k-points, bands at 4 k-points): 11 s on 16 vCPUs (AMD EPYC).", "Our DFT code, r²SCAN DFPT Γ-point phonons, permittivity and Born charges with their ground state (52 atoms, 12 k-points, further k-points of its own for the field's response): 3.9 min on 16 vCPUs (Intel Xeon).", "pydefect, finite-size charge corrections, 15 runs: 2 to 4 s each on 4 vCPUs, summing to 39 s.", "Its runs, timed or not, include those on the perfect crystal, and the semilocal search for the defect's structures."]}}